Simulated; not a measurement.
{"formula": "HfN", "space_group": "Fm-3m", "property": "the elastic constants, and the bulk, shear and Young's moduli, in a hybrid", "method": {"name": "small strains in a hybrid, starting from the crystal as relaxed in B3LYP", "program": "dft", "run_in": "B3LYP", "as_run": ["The DFT code strained the relaxed crystal in B3LYP. Its stresses are corrected for a coarse k-mesh by runs of r²SCAN. r²SCAN has next to no gap there, so that correction is rough. With unscreened exchange a metal's shear constants may be further off."], "in_general": "The crystal is strained slightly along each independent direction, in the hybrid that relaxed it and its own magnetic order. Each cell's atoms are relaxed on a coarse k-mesh, and r²SCAN's change of stress on a fine one corrects for that, except in a magnetic or correlated insulator, or where a strain nearly closes r²SCAN's gap. The moduli are Hill's means at 0 K. The DFT code relaxes the crystal and each strained cell's atoms, and gives the stresses. Our own scripts combine them and fit the constants."}, "caution": "Some of these results are doubtful; see the notes after them.", "values": {"bulk_modulus_in_GPa": 270, "shear_modulus_in_GPa": 154, "Young's_modulus_in_GPa": 388}, "structure": {"cell": {"a": 4.562}, "sites": [["Hf", "4a", 0, 0, 0], ["N", "4b", 0.5, 0.5, 0.5]], "relaxed_in": "B3LYP", "starting_structure": "a measured one from the Crystallography Open Database"}, "notes_on_the_results": {"notes": ["The DFT code strained the relaxed crystal in B3LYP. Its stresses are corrected for a coarse k-mesh by runs of r²SCAN. r²SCAN has next to no gap there, so that correction is rough. With unscreened exchange a metal's shear constants may be further off.", "Elastic constants in GPa (atoms relaxed under strains of about 2%): C₁₁ = 566, C₁₂ = 122, C₄₄ = 120.", "A polycrystal, by Hill's mean: bulk modulus 270 GPa, shear modulus 154 GPa, Young's modulus 388 GPa, Poisson's ratio 0.26.", "With 2,744 k-points on the coarse mesh in place of 1,728, the bulk and shear moduli are 270 and 149 GPa, and single strains' stiffnesses move by up to 5%.", "Held at the hybrid's lattice and not its own, and with its atoms relaxed, r²SCAN gives a bulk modulus of 256 GPa and a shear modulus of 153 GPa."], "on_the_method": {"caveats": ["With 2,744 k-points on the coarse mesh in place of 1,728, the bulk and shear moduli are 270 and 149 GPa, and single strains' stiffnesses move by up to 5%."]}}, "run_times": {"this_calculation": ["r²SCAN relaxation in a fixed cell for the elastic constants (2 atoms, 25×25×25 k-mesh, 1 step): 5 s on 4 vCPUs (AMD EPYC).", "r²SCAN relaxation in a fixed cell for the elastic constants, 2 runs (2 atoms, 25×25×25 k-mesh, 1 step): 11 to 17 s each on 16 vCPUs (Intel Xeon).", "B3LYP relaxation in a fixed cell for the elastic constants, 2 runs (2 atoms, 12×12×12 k-mesh, 1 step): 62 to 88 s each on 16 vCPUs (AMD EPYC).", "r²SCAN single point for the elastic constants, 6 runs (2 atoms): from 2 s (12×12×12 k-mesh) to 16 s (25×25×25 k-mesh) on 4 vCPUs (AMD EPYC), summing to 42 s.", "B3LYP single point for the elastic constants, 2 runs (2 atoms, 14×14×14 k-mesh): 3.0 to 3.2 min each on 16 vCPUs.", "Together these used 2.5 vCPU-hours."]}}